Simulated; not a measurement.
{"formula": "Pr3AsS5Cl2", "space_group": "Cc", "property": "surface energy and band edges", "of": {"face": "(0 0 1)", "terminations": ["half a plane of S, with S at 0.46 Å and As at 0.81 Å beneath it as cut", "half a plane of S, with Cl at 0.43 Å beneath it as cut"]}, "method": {"name": "r²SCAN on a slab", "program": "our DFT code"}, "notes": ["The cut leaves half of one plane on each side, and a face that ends in a whole plane can have very different values.", "The cut breaks 9.0 Pr–S (2.81 to 3.06 Å), 2.6 Pr–Cl (2.88 Å) and 1.3 Pr–As (3.54 Å) bonds per nm², for the two new faces together.", "The slab's two sides differ, so its energy and stress are their means, and any pair of numbers is in the order of the terminations.", "The slab is bare and stoichiometric. A learned potential (PET-OMat) chose its cut.", "The remaining notes are on the crystal's structure and ground state.", "Pr is calculated as trivalent, with its 4f electrons held in the core, so their moment and levels are left out. Its PAW file is pslibrary's, regenerated with an added f projector that was set by agreement with VASP.", "The gap in r²SCAN is usually too narrow, but the 4f levels that are left out, above all Pr's and Tb's, can really lie inside a wide gap, and make the real one narrower still."], "caution": "Some of these results are doubtful; see the notes after them.", "structure": {"cell": {"a": 22.158, "b": 6.982, "c": 7.1, "beta": 98.95}, "sites": [["Pr", "4a", 0, 0.2025, 0], ["Pr", "4a", 0.1533, 0.208, 0.6494], ["Pr", "4a", 0.2997, 0.2105, 0.1339], ["As", "4a", 0.4536, 0.1902, 0.9435], ["S", "4a", 0.0304, 0.4235, 0.6646], ["S", "4a", 0.0736, 0.0546, 0.3287], ["S", "4a", 0.2295, 0.0553, 0.3947], ["S", "4a", 0.3864, 0.0499, 0.4705], ["S", "4a", 0.4187, 0.4164, 0.1294], ["Cl", "4a", 0.1606, 0.3925, 0.0153], ["Cl", "4a", 0.2845, 0.3993, 0.7682]], "relaxed_in": "r²SCAN", "starting_structure": "a calculated one from the Materials Project", "slab": {"atoms": 132, "thickness_A": 21.0, "surface_cell": {"a": 11.62, "b": 13.96, "gamma": 107.5}}}, "values": {"mean_surface_energy_J_per_m2": null, "ionisation_energy_eV": null, "electron_affinity_eV": null}, "ground_state": {"method": "r²SCAN", "program": "our DFT code", "energy_above_hull_meV_per_atom": 0, "magnetic_order_without_4f_moments": "none"}, "notes_on_the_results": {"notes": ["As cut, the slab has an electric field inside, from a polar cut or from charge that passes between its sides, and it wasn't relaxed. Another termination of this face needn't have one. Such a field tilts a slab's levels, and makes its energy depend on its thickness. So its figures are unreliable, and none is given as a value."], "on_the_method": {"known_error": "None applies, since it gives no value."}}, "run_times": {"this_property": ["The learned potential PET-OMat, first guess at the structure, which DFT may not use (22 atoms): 10 s on 4 vCPUs (Intel Xeon).", "The learned potential PET-OMat, screening and relaxations of candidate slabs, 6 runs (at most 128 atoms): from 71 s (1 face) to 7.3 min (14 faces) on 16 vCPUs (AMD EPYC), summing to 17 min.", "Our DFT code, r²SCAN single point, 29 runs: from 22 s (44 atoms, 16 k-points) to 9.1 min (132 atoms, 20 k-points, cell with vacuum) on 16 vCPUs (AMD EPYC), summing to 54 min.", "Our DFT code, r²SCAN single point, 6 runs (22 atoms): from 23 s to 34 s (both of those: 24 k-points) on 4 vCPUs (AMD EPYC), summing to 2.8 min.", "Our DFT code, r²SCAN relaxation in a fixed cell, 4 runs (3 k-points, cell with vacuum): from 57 s (66 atoms, 6 steps) to 2.0 min (110 atoms, 9 steps) on 16 vCPUs (AMD EPYC), summing to 5.8 min.", "Our DFT code, r²SCAN single point with band energies, 2 runs (110 atoms, 3 k-points, bands at 11 k-points, cell with vacuum): 2.7 to 3.0 min each on 16 vCPUs (AMD EPYC).", "Our DFT code, r²SCAN single point with band energies, 2 runs (22 atoms, bands at 1 k-point): 19 s (15 k-points) and 21 s (25 k-points) on 4 vCPUs (AMD EPYC).", "Our DFT code, HSE06 single point with band energies (22 atoms, 25 k-points, bands at 3 k-points): 4.2 min on 32 vCPUs (AMD EPYC).", "Our DFT code, HSE06 single point, 2 runs (66 atoms, 2 k-points, cell with vacuum): 11 to 14 min each on 32 vCPUs (AMD EPYC).", "Together these used 38 vCPU-hours.", "These runs were for 12 cuts of its faces together."]}}